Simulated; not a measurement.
{"reaction": "[Fe(C₃H₂O₄)(H₂O)₄]⁺ + C₃H₂O₄²⁻ ⇌ [Fe(C₃H₂O₄)₂(H₂O)₂]⁻ + 2 H₂O", "what": "Binding of C₃H₂O₄²⁻, to give Fe(III) with 2 × malonate, at a net charge of −1", "ligand": {"name": "malonate", "as_a_neutral_molecule": "C₃H₄O₄", "SMILES_without_its_movable_protons,_and_with_its_donors_numbered": "[O-:1]C(=[O:2])CC([O-:3])=[O:4]"}, "about": "An equilibrium in water at 25 °C and infinite dilution, of the sort that decides what wet etches, cleans and polishes dissolve and keep in solution. A complex here has one central atom, and is given in its lowest form found, with whatever number of bound waters that has. Ions and ligands are crossed to fill series, so many of these species would really precipitate, polymerise or react further, or form too slowly to be seen, and none of that is considered.", "series": ["Binding of C₃H₂O₄²⁻, to give M(III) with 2 × malonate, at a net charge of −1", "Binding of L, with a charge of −2, to give Fe(III) with 2 × L, at a net charge of −1", "Binding of C₃H₂O₄²⁻, to give Fe(III) with n × malonate, at a net charge of +3 − 2n"], "method": {"solvent": "There are two models of the water, both inside a continuum. The fuller one gives each solute 12 explicit outer waters, beyond any that are bound to its centre. The other has no outer waters. The continuum has no hydrogen bonds, and hydrates small or highly charged ions too weakly, so without outer waters a reaction that neutralises charge is often too favourable by many powers of ten.", "structures": "The learned potential OrbMol-v2, with a cheap continuum and corrections from DFT, searched the number of bound waters, the donors, the protons' places, the shape and the conformation. The lowest forms were then relaxed in B3LYP-D4 by PySCF, in C-PCM water with SMD's radii, with def2-SVP on H to F, def2-TZVP on heavier atoms (less the main groups' f functions), and diffuse functions on N, chalcogens and halogens. They were ranked by their free energy in ωB97M-V, the main method, less 8 kJ/mol for each bound water, which is our estimate of its gain from outer waters. The lowest was given outer waters, as were any close second and any likely form with one or two more bound waters, which may last only among outer ones. The lowest of those was then taken, by that method and the potential's vibrations, or by DFT's own where those were in doubt. It's used in every method. The model with no outer waters uses the form from which that cluster was begun, which needn't be its own lowest. Except under its clusters, a species is described below as it is with no outer waters.", "outer_waters": "The learned potential searched about 250 arrangements of the outer waters on that form, and B3LYP-D4 relaxed the whole of the likeliest cluster in which the solute keeps its protons and ligands. Its vibrations are from one-sided differences of DFT's forces, less the potential's estimate of their anharmonic error. A solute X has the chemical potential of X(H₂O)₁₂, less that of (H₂O)₁₂ at a twelfth of the liquid's concentration. One minimum so stands for the liquid's many arrangements. Bound waters may come off as it relaxes, which leaves more than 12 outer ones, and those further ones are subtracted at water's own chemical potential. The solute's conformation isn't searched again among the waters, so it may keep an inner hydrogen bond that they would really open. A free ligand, or an ion with only water's ligands, usually has the mean of two or three independent searches. Any CCSD(T) value with outer waters is ωB97M-V's, plus what CCSD(T) changes in the reaction without them, in which each proton is for this counted as H₃O⁺ less H₂O. There is none if a species has another form among the waters.", "free_energies": "All methods share the terms for nuclear motion: a rigid rotor with B3LYP-D4's unscaled harmonic vibrations, from differences of its forces, with Grimme's free-rotor entropy for modes under about 100 cm⁻¹. Small imaginary wavenumbers, which waters' nearly free turns often give, count as real. The terms include the spin's multiplicity and the symmetry number, which for a complex and its clusters is that of its donors on the nearest ideal polyhedron, halved if it's chiral and its ligand isn't. A linear complex has the whole molecule's, if that is larger. Other forms, conformers and orbital degeneracy aren't counted. Solutes are at 1 mol/L, and water is the pure liquid.", "stand_ins": "So it searched again, with a closed-shell element standing in for the centre, for the forms of [Fe(C₃H₂O₄)(H₂O)₄]⁺, and for the forms and outer waters of [Fe(C₃H₂O₄)₂(H₂O)₂]⁻. DFT relaxed both results with the real element, and the second was taken if it was clearly lower or a new form.", "energies": "Final energies are single points by PySCF, in the def2-TZVPD basis with density fitting, in SMD's continuum of water at 25 °C, with SMD18's radii for Br and I and at least 2 Å for each metal. Elements past Kr have def2's scalar-relativistic core potentials, and there is no other relativity, no spin–orbit coupling and no counterpoise correction. The second continuum is C-PCM, with 1.2 times the van der Waals radii (1.32 Å for H, and at least 2.4 Å for metals) and no surface tensions. The values in a vacuum are on the same structures. There most ions with two or more negative charges don't bind their last electrons, which only the basis holds in. Open shells are unrestricted. Several fillings of the centre's open shell were tried where its levels lie close.", "water": "With outer waters, a water molecule's chemical potential is the step from (H₂O)₁₂ to (H₂O)₁₃, by the means of about 16 searches of each. Without them, it's that of one molecule in the continuum, at 55.34 mol/L.", "properties": "Charges, spins and Wiberg's bond orders are of ωB97M-V's orbitals in SMD, in intrinsic atomic orbitals that are built on the free atoms' Hartree–Fock orbitals. The frontier levels are that calculation's too, where the lowest empty one is often a diffuse state, and the dipole is about the centre of mass.", "tests": "Of 464 species that were searched again with twice the starts, 13 came out over 14 kJ/mol lower with outer waters, which is 2.5 powers of ten in a constant, and 13 as much higher. The largest fall was 25 kJ/mol. Of 925 searches of outer waters on ions that had several, 1 ended over 25 kJ/mol above their middle one, or the lower of two. Such a stray is left out, but wouldn't be noticed in a complex with a ligand, which nearly always has only one. In 189 reactions with no outer waters, ωB97M-V/def2-QZVPPD was 2.9 kJ/mol from the main method on average (4.2% of their free energies' mean size). In 189 reactions with no outer waters, ωB97M-V by Psi4 was 0.9 kJ/mol from the main method on average (1.3% of their free energies' mean size).", "runs": "The runs below include those on rival forms, whose warnings needn't apply to the forms that are used."}, "results": [{"model": "with 12 outer waters", "equation": "[Fe(C₃H₂O₄)(H₂O)₄]⁺ + C₃H₂O₄²⁻ ⇌ [Fe(C₃H₂O₄)₂(H₂O)₂]⁻ + 2 H₂O", "known_error": "Against 553 binding constants that were measured, or follow from measured constants, ωB97M-V's values with 12 outer waters were 2.5 powers of ten off on average (50% of their mean size), with a mean error of +1.8. The other methods' average misses were: PBE0-D3(BJ) 3.3, r²SCAN-D4 2.9, CCSD(T) 2.5 (on 131). Between like-charged cases that differ only in the ion or the ligand, the 2741 changes were off by 67% of their measured mean size, and 92% of the 1754 of a power of ten or more had the right sign. Within one oxidation state, the 2708 changes were off by 67% of their measured mean size, and 92% of the 1736 of a power of ten or more had the right sign. The check of ωB97M-V, whose marks were 2 powers of ten, 50% and 85%, was missed. For the 172 with a ligand that we class, like this one, as binding by two donors, the mean error was +2.3, with a standard deviation of 1.8. For the 7 with this case's charges, the mean error was +0.3, with a standard deviation of 2.8. For the 19 with this ion, the mean error was +2.4, with a standard deviation of 4.2. For the 6 with this ligand, the mean error was +1.2, with a standard deviation of 2.1.", "scatter": "Independent searches of one solute's outer waters scatter by about 6 kJ/mol, which here is a standard deviation of about 1.5 in the value.", "log₁₀ K of binding": {"ωB97M-V": 7.5, "PBE0-D3(BJ)": 8.2, "r²SCAN-D4": 7.3}, "agreement": "The 3 methods agree in sign, and span 0.9, or 12% of ωB97M-V's value. They share the structures and the model of the water, whose errors aren't in that spread."}, {"model": "with no outer waters", "equation": "[Fe(C₃H₂O₄)(H₂O)₄]⁺ + C₃H₂O₄²⁻ ⇌ [Fe(C₃H₂O₄)₂(H₂O)₂]⁻ + 2 H₂O", "known_error": "Against 553 binding constants that were measured, or follow from measured constants, ωB97M-V's values with no outer waters were 9.3 powers of ten off on average (185% of their mean size), with a mean error of +9.3. The other methods' average misses were: PBE0-D3(BJ) 10.0, r²SCAN-D4 10.1, LC-ωPBE-D3(BJ) 10.4, CCSD(T) 9.1 (on 188). Between like-charged cases that differ only in the ion or the ligand, the 2741 changes were off by 121% of their measured mean size, and 93% of the 1754 of a power of ten or more had the right sign. Within one oxidation state, the 2708 changes were off by 120% of their measured mean size, and 93% of the 1736 of a power of ten or more had the right sign. The check of ωB97M-V, whose marks were 2 powers of ten, 50% and 85%, was missed. For the 172 with a ligand that we class, like this one, as binding by two donors, the mean error was +9.8, with a standard deviation of 4.6. For the 7 with this case's charges, the mean error was +9.1, with a standard deviation of 3.3. For the 19 with this ion, the mean error was +18.2, with a standard deviation of 9.7. For the 6 with this ligand, the mean error was +11.8, with a standard deviation of 3.9.", "log₁₀ K of binding": {"ωB97M-V": 19.3, "PBE0-D3(BJ)": 19.6, "r²SCAN-D4": 19.9, "LC-ωPBE-D3(BJ)": 19.7}, "agreement": "The 4 methods agree in sign, and span 0.6, or 3% of ωB97M-V's value. They share the structures and the model of the water, whose errors aren't in that spread.", "in_another_continuum": {"ωB97M-V in C-PCM": 27.8}}], "free_energy's_parts_kJ_per_mol": {"ωB97M-V energy in a vacuum": -1078.2, "ωB97M-V SMD solvation": 969.3, "B3LYP-D4 nuclear motion, with spin and symmetry": -1.4, "total with no outer waters": -110.4, "ωB97M-V change to the model with outer waters": 67.6, "total with 12 outer waters": -42.7}, "species": [{"species": "[Fe(C₃H₂O₄)(H₂O)₄]⁺", "spin": "sextet", "spins_tried": ["sextet"], "ωB97M-V_⟨S²⟩": 8.755, "coordination_number": 6, "shape": "octahedral", "opposite_each_other": ["H₂O and H₂O", "H₂O and carboxyl O of C₃H₂O₄", "H₂O and carboxyl O of C₃H₂O₄"], "bonds_to_the_centre": [{"donor": "carboxyl O of C₃H₂O₄", "B3LYP-D4_lengths_Å": [1.919, 1.92], "ωB97M-V_bond_orders": [0.42, 0.42]}, {"donor": "H₂O", "B3LYP-D4_lengths_Å": [2.097, 2.104, 2.112, 2.115], "ωB97M-V_bond_orders": [0.22, 0.21, 0.19, 0.19]}], "ωB97M-V_charges_e": {"Fe": 1.94, "C₃H₂O₄": -1.44, "H₂O, on average": 0.12}, "ωB97M-V_spin_on_the_centre": 4.34, "most_positive_proton": {"on": "O", "ωB97M-V_charge_e": 0.448, "B3LYP-D4_bond_length_Å": 0.973}, "ωB97M-V_levels_eV": {"highest filled": -10.26, "lowest empty": -1.743}, "ωB97M-V_dipole_D": 24.26, "ωB97M-V_SMD_solvation_energy_kJ_per_mol": -487.5, "B3LYP-D4_zero_point_energy_kJ_per_mol": 401.5, "symmetry_number": 2, "searched": {"relaxations by the learned potential": 880, "constitutions ranked by DFT": 106, "forms that DFT began to relax": 18}, "other_forms": [{"form": "[Fe(C₃H₃O₄)(OH)(H₂O)₄]⁺", "spin": "sextet", "shape": "octahedral", "donors": {"carboxyl O of C₃H₃O₄": 1, "OH": 1, "H₂O": 4}, "the_ligands'_movable_protons_are_on": {"carboxyl O": 1}, "free_energy_above_it_with_no_outer_waters_kJ_per_mol": {"ωB97M-V": 17.7, "PBE0-D3(BJ)": 19.7, "r²SCAN-D4": 15.6, "LC-ωPBE-D3(BJ)": 21.3}}, {"form": "[Fe(C₃H₃O₄)(OH)(H₂O)₃]⁺", "spin": "sextet", "shape": "octahedral", "donors": {"carboxyl O of C₃H₃O₄": 2, "OH": 1, "H₂O": 3}, "the_ligands'_movable_protons_are_on": {"carboxyl O": 1}, "free_energy_above_it_with_no_outer_waters_kJ_per_mol": {"ωB97M-V": 19.0, "PBE0-D3(BJ)": 21.6, "r²SCAN-D4": 19.1, "LC-ωPBE-D3(BJ)": 18.8}}], "forms_compared_with_outer_waters": {"about": "Each is from its own search, and as DFT left it. Their free energies are by ωB97M-V and the learned potential's vibrations, and are unsure by about 10 kJ/mol. ", "forms": [{"form": "[Fe(C₃H₂O₄)(H₂O)₄]⁺", "spin": "sextet", "shape": "octahedral", "donors": {"carboxyl O of C₃H₂O₄": 2, "H₂O": 4}, "free_energy_kJ_per_mol": 0}, {"form": "[Fe(C₃H₃O₄)(OH)(H₂O)₄]⁺", "spin": "sextet", "shape": "octahedral", "donors": {"carboxyl O of C₃H₃O₄": 1, "OH": 1, "H₂O": 4}, "the_ligands'_movable_protons_are_on": {"carboxyl O": 1}, "free_energy_kJ_per_mol": 31}]}, "its_clusters_with_outer_waters": [{"hydrogen_bonds_given_to_the_outer_waters": 8, "hydrogen_bonds_taken_from_them": 3, "ωB97M-V_charge_on_them_e": 0.52, "B3LYP-D4_bonds_to_the_centre_Å": {"carboxyl O of C₃H₂O₄": [1.96, 1.964], "H₂O": [2.041, 2.064, 2.082, 2.091]}, "ωB97M-V_chemical_potential_less_that_with_no_outer_waters_kJ_per_mol": -64.4}]}, {"species": "C₃H₂O₄²⁻", "spin": "singlet", "ωB97M-V_most_negative_donor's_charge_e": -0.79, "ωB97M-V_levels_eV": {"highest filled": -9.178, "lowest empty": 1.145}, "ωB97M-V_dipole_D": 4.65, "ωB97M-V_SMD_solvation_energy_kJ_per_mol": -908.0, "B3LYP-D4_zero_point_energy_kJ_per_mol": 134.9, "symmetry_number": 1, "searched": {"relaxations by the learned potential": 176, "constitutions ranked by DFT": 1, "forms that DFT began to relax": 2}, "its_clusters_with_outer_waters": [{"hydrogen_bonds_given_to_the_outer_waters": 0, "hydrogen_bonds_taken_from_them": 9, "ωB97M-V_charge_on_them_e": -0.65, "ωB97M-V_chemical_potential_less_that_with_no_outer_waters_kJ_per_mol": -29.5}, {"hydrogen_bonds_given_to_the_outer_waters": 0, "hydrogen_bonds_taken_from_them": 9, "ωB97M-V_charge_on_them_e": -0.65, "ωB97M-V_chemical_potential_less_that_with_no_outer_waters_kJ_per_mol": -34.2}, {"hydrogen_bonds_given_to_the_outer_waters": 0, "hydrogen_bonds_taken_from_them": 9, "ωB97M-V_charge_on_them_e": -0.63, "ωB97M-V_chemical_potential_less_that_with_no_outer_waters_kJ_per_mol": -34.3}]}, {"species": "[Fe(C₃H₂O₄)₂(H₂O)₂]⁻", "spin": "sextet", "spins_tried": ["sextet"], "ωB97M-V_⟨S²⟩": 8.755, "coordination_number": 6, "shape": "octahedral", "opposite_each_other": ["H₂O and carboxyl O of C₃H₂O₄", "H₂O and carboxyl O of C₃H₂O₄", "carboxyl O of C₃H₂O₄ and carboxyl O of C₃H₂O₄"], "bonds_to_the_centre": [{"donor": "carboxyl O of C₃H₂O₄", "B3LYP-D4_lengths_Å": [1.971, 1.972, 1.977, 1.98], "ωB97M-V_bond_orders": [0.35, 0.35, 0.32, 0.31]}, {"donor": "H₂O", "B3LYP-D4_lengths_Å": [2.161, 2.164], "ωB97M-V_bond_orders": [0.17, 0.17]}], "ωB97M-V_charges_e": {"Fe": 1.91, "C₃H₂O₄, on average": -1.56, "H₂O, on average": 0.1}, "ωB97M-V_spin_on_the_centre": 4.33, "most_positive_proton": {"on": "O", "ωB97M-V_charge_e": 0.438, "B3LYP-D4_bond_length_Å": 0.972}, "ωB97M-V_levels_eV": {"highest filled": -9.901, "lowest empty": -1.08}, "ωB97M-V_dipole_D": 14.38, "ωB97M-V_SMD_solvation_energy_kJ_per_mol": -364.6, "B3LYP-D4_zero_point_energy_kJ_per_mol": 414.6, "symmetry_number": 1.0, "searched": {"relaxations by the learned potential": 1848, "constitutions ranked by DFT": 172, "forms that DFT began to relax": 22}, "other_forms": [{"form": "[Fe(C₃H₂O₄)₂(H₂O)]⁻", "spin": "sextet", "shape": "trigonal bipyramidal", "donors": {"carboxyl O of C₃H₂O₄": 4, "H₂O": 1}, "free_energy_above_it_with_no_outer_waters_kJ_per_mol": {"ωB97M-V": 19.1, "PBE0-D3(BJ)": 12.0, "r²SCAN-D4": 14.9, "LC-ωPBE-D3(BJ)": 11.9}}, {"form": "[Fe(C₃H₂O₄)₂(H₂O)₃]⁻", "spin": "sextet", "shape": "octahedral", "donors": {"carboxyl O of C₃H₂O₄": 3, "H₂O": 3}, "free_energy_above_it_with_no_outer_waters_kJ_per_mol": {"ωB97M-V": 37.0, "PBE0-D3(BJ)": 35.5, "r²SCAN-D4": 30.7, "LC-ωPBE-D3(BJ)": 41.4}}], "B3LYP-D4_harmonic_wavenumbers_cm⁻¹": "29 33 34 66 84 86 88 95 126 133 136 161 167 170 206 207 245 254 275 319 327 342 345 401 401 433 447 449 467 558 564 595 602 648 649 712 717 808 808 947 954 969 970 972 974 1164 1165 1295 1296 1308 1308 1376 1391 1393 1410 1571 1579 1624 1625 1643 1662 3048 3048 3163 3164 3738 3742 3815 3816", "B3LYP-D4_atoms_Å": "Fe 0.000 0.000 0.000; O -1.398 0.709 1.209; C -2.555 0.202 1.495; O -3.295 0.685 2.359; C -3.013 -1.009 0.689; C -1.993 -2.129 0.519; O -0.781 -1.798 0.201; O -2.340 -3.306 0.653; H -3.936 -1.412 1.117; H -3.237 -0.639 -0.328; O 1.552 -0.577 -1.081; C 1.590 -0.919 -2.330; O 2.650 -1.143 -2.923; C 0.259 -1.083 -3.056; C -0.752 0.042 -2.866; O -0.937 0.490 -1.665; O -1.386 0.473 -3.834; H -0.211 -1.994 -2.643; H 0.436 -1.243 -4.125; O 1.264 -0.426 1.704; O 0.819 1.998 0.091; H 0.853 -0.193 2.554; H 2.124 0.029 1.698; H 0.835 2.394 0.978; H 1.728 2.068 -0.245", "its_clusters_with_outer_waters": [{"hydrogen_bonds_given_to_the_outer_waters": 4, "hydrogen_bonds_taken_from_them": 7, "ωB97M-V_charge_on_them_e": -0.09, "B3LYP-D4_bonds_to_the_centre_Å": {"carboxyl O of C₃H₂O₄": [1.976, 1.982, 2.023, 2.025], "H₂O": [2.071, 2.073]}, "ωB97M-V_chemical_potential_less_that_with_no_outer_waters_kJ_per_mol": -47.5}], "the_first_cluster's_B3LYP-D4_atoms_Å": "Fe 0.000 0.000 0.000; O -1.410 0.485 1.305; C -2.573 -0.028 1.476; O -3.412 0.501 2.231; C -2.953 -1.275 0.697; C -1.867 -2.307 0.425; O -0.670 -1.900 0.182; O -2.181 -3.509 0.404; H -3.811 -1.763 1.172; H -3.288 -0.918 -0.294; O 1.294 -0.582 -1.376; C 1.081 -1.138 -2.516; O 2.009 -1.595 -3.206; C -0.351 -1.294 -3.004; C -1.339 -0.182 -2.681; O -1.266 0.392 -1.532; O -2.209 0.108 -3.519; H -0.737 -2.200 -2.503; H -0.354 -1.490 -4.081; O 1.373 -0.363 1.508; O 0.634 1.972 -0.081; H 1.321 0.320 2.238; H 2.322 -0.407 1.215; H 0.331 2.546 0.674; H 1.629 2.059 -0.135; O -0.257 3.407 2.010; H -1.254 3.396 1.937; H 0.001 4.338 2.088; O -0.409 -5.199 -0.900; H 0.441 -4.771 -0.652; H -1.074 -4.628 -0.447; O -2.922 3.254 1.662; H -3.141 2.369 2.023; H -2.905 3.105 0.683; O -6.005 -0.413 2.483; H -6.468 0.307 2.935; H -5.077 -0.092 2.388; O -2.663 2.783 -1.025; H -2.099 1.987 -1.136; H -3.423 2.577 -1.613; O -4.410 1.636 -2.879; H -4.638 2.136 -3.677; H -3.622 1.093 -3.133; O 3.897 -0.438 0.580; H 3.945 -1.159 -0.101; H 4.628 -0.596 1.196; O 3.764 -2.408 -1.273; H 4.517 -2.920 -1.601; H 3.269 -2.091 -2.070; O -0.549 -7.753 0.084; H -0.483 -7.685 1.048; H -0.491 -6.818 -0.237; O 1.623 -3.614 0.155; H 2.360 -3.208 -0.348; H 0.911 -2.942 0.175; O 3.289 2.123 -0.204; H 3.603 2.286 -1.106; H 3.597 1.211 0.018; O 1.172 1.507 3.393; H 0.672 1.192 4.161; H 0.611 2.212 2.989"}], "run_times": ["a search by a learned potential (OrbMol-v2, with a cheap continuum), with single points by B3LYP-D4 in C-PCM water in PySCF, 2 runs (28 to 31 atoms): 608 to 1,570 s each on 16 vCPUs (AMD EPYC).", "relaxation of the likeliest forms by B3LYP-D4 in C-PCM water, in PySCF, 7 runs (25 to 31 atoms): 468 to 1,557 s each on 16 vCPUs (AMD EPYC, Intel Xeon).", "a search by a learned potential (OrbMol-v2, with a cheap continuum), with single points and forces by B3LYP-D4 in C-PCM water in PySCF, 4 runs (25 to 31 atoms): 808 to 2,570 s each on 16 vCPUs (AMD EPYC, Intel Xeon).", "a search by a learned potential (OrbMol-v2, with a cheap continuum and a closed-shell stand-in for the centre), with single points and forces by B3LYP-D4 in C-PCM water in PySCF, 3 runs (25 to 31 atoms): 896 to 2,126 s each on 16 vCPUs (AMD EPYC).", "a search by a learned potential (OrbMol-v2, with a cheap continuum), with single points by B3LYP-D4 in C-PCM water in PySCF, 2 runs (3 to 9 atoms): 18 to 68 s each on 8 vCPUs (AMD EPYC).", "relaxation of the likeliest forms by B3LYP-D4 in C-PCM water, in PySCF, 2 runs (3 to 9 atoms): 17 to 71 s each on 4 vCPUs (AMD EPYC).", "vibrations by B3LYP-D4 in C-PCM water, in PySCF, 2 runs (3 to 9 atoms): 5 to 139 s each on 4 vCPUs (AMD EPYC).", "def2-TZVPD single points in PySCF, in four functionals in SMD water, and in ωB97M-V also in C-PCM and a vacuum, 6 runs (3 to 22 atoms): 11 to 1,633 s each on 4 vCPUs (AMD EPYC, Intel Xeon).", "def2-TZVPD single points in PySCF, in four functionals in SMD water, and in ωB97M-V also in C-PCM and a vacuum, 9 runs (22 to 28 atoms): 824 to 2,857 s each on 8 vCPUs (AMD EPYC, Intel Xeon).", "vibrations by B3LYP-D4 in C-PCM water, in PySCF, 4 runs (22 to 25 atoms): 747 to 1,348 s each on 16 vCPUs (AMD EPYC, Intel Xeon).", "a search of outer waters by a learned potential (OrbMol-v2, with a cheap continuum), 6 runs (45 to 61 atoms): 874 to 1,731 s each on 32 vCPUs (AMD EPYC).", "relaxation with outer waters by B3LYP-D4 in C-PCM water, in PySCF, 4 runs (58 to 61 atoms): 1,107 to 2,123 s each on 32 vCPUs (AMD EPYC).", "def2-TZVPD single points in PySCF, in three functionals in SMD water, 3 runs (58 to 61 atoms): 1,690 to 1,910 s each on 32 vCPUs (AMD EPYC, Intel Xeon).", "vibrations with outer waters by B3LYP-D4 in C-PCM water, in PySCF, 13 runs (45 to 61 atoms): 1,426 to 3,457 s each on 32 vCPUs (AMD EPYC).", "relaxation with outer waters by B3LYP-D4 in C-PCM water, in PySCF, 3 runs (45 atoms): 764 to 1,092 s each on 16 vCPUs (AMD EPYC, Intel Xeon).", "def2-TZVPD single points in PySCF, in three functionals in SMD water, 3 runs (45 atoms): 601 to 664 s each on 16 vCPUs (AMD EPYC).", "a search by a learned potential (OrbMol-v2, with a cheap continuum and a closed-shell stand-in for the centre), with single points by B3LYP-D4 in C-PCM water in PySCF (31 atoms): 1,044 s on 16 vCPUs (AMD EPYC).", "vibrations by B3LYP-D4 in C-PCM water, in PySCF, 2 runs (25 to 28 atoms): 890 to 1,034 s each on 32 vCPUs (AMD EPYC).", "a search of outer waters by a learned potential (OrbMol-v2, with a cheap continuum), with a closed-shell stand-in for the centre (61 atoms): 1,715 s on 32 vCPUs (AMD EPYC)."]}